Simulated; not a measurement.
{"what": "Modifying a surface, as before an etch: added HF, on a rearranged form of hydroxylated hexagonal La₂O₃(0001), with OH", "coverage": "1 HF molecule in the cell, which is 0.8 per nm², or 1/9 for each (1×1) cell of the unreconstructed face", "series": "The coverage changes, through 1, 2, 4, 6 and 8 in the cell.", "method": "Plane-wave PAW DFT in our DFT code, with a smooth cutoff centred on 570 eV, a Γ-centred 2×2 mesh, a dipole correction, and Gaussian smearing of 0.02 eV, extrapolated to zero. Slabs and gases were relaxed in r²SCAN+rVV10. RPBE, rev-vdW-DF2 and HSE06 are single points on the r²SCAN+rVV10 structures and lattice, and of those only rev-vdW-DF2 has dispersion. The cell keeps the untreated lattice, so a modified layer can be strained. Energies have no zero-point, thermal or spin–orbit terms, and none is a barrier. Each slab's energy had a search for lower electronic states, spin-polarised ones included (a lighter one in HSE06). Each gas is the lowest of a few shapes, in each functional's own lowest spin, which needn't be the measured ground state.", "starting_surface": "La₃₆H₁₂O₆₀, over 120.3 Å². The slab was cut from the bulk crystal, with 2 layers of five planes, of which the lowest is held. Water was split on it, at places that were sought with the learned potential PET-MAD and ranked in r²SCAN+rVV10. Its top layer is an oxyhydroxide, with one OH in twelve buried. Its back is bare and relaxed. The ending has many forms. This is the lowest that a search found in this cell, and an adsorbate may bring about a lower one. All that, and any count in its name, describes the surface as it was first made. A further search with nothing added, on learned potentials and then in DFT, found a rearranged form, which is the start here. Its energy against the first, in eV a cell, is -0.18 in r²SCAN+rVV10, +0.01 in RPBE and -0.14 in rev-vdW-DF2. Back bonds broken: none. New ones: none. A real surface needn't have this form.", "search": "Basin hopping with short anneals, on the learned potentials PET-MAD-XS and PET-MAD-S (1.6), which have no spin, tried 4,451 structures, with the added atoms on the surface, in its bonds and beneath it. The lowest from a search that began on the surface as it was first made was a start and a candidate too. The lowest structures at a neighbouring coverage (after a further search) and with other added elements were also tried here, first on a learned potential. The surface's own atoms could move, but none was added or lost. A structure didn't count if a molecule had come off (but for a hydride that hydrogen bonds hold), if two like added atoms had bonded, if one lay among the held atoms, or if it stood over 6 Å above the starting top. DFT calculated 19 of them and relaxed 17, with PET-MAD-S choosing the optimiser's steps. The lowest in this cell needn't be the real surface's form, nor one that it can reach.", "known_errors": "This surface's values haven't been checked against measurements. On elemental metals, r²SCAN+rVV10 overbound 14 measured adatoms by a mean 12% of their bonds (0.41 eV), and RPBE erred by 5%. Against nine measured enthalpies of reactions among main-group gases, the bare electronic energies were off by a mean 2% (0.16 eV) in r²SCAN+rVV10, 8% in RPBE, 5% in rev-vdW-DF2 and 2% in HSE06. Against four of tungsten's fluorides, which also lack spin–orbit coupling, r²SCAN+rVV10 overbound by a mean 7% (0.9 eV). Removal energies haven't been checked against measurements, and aren't etch rates. They can jump by several eV between coverages, with how well the hole heals. Of about 1,600 whose remaining atoms another calculation also reached, a fifth were over 10% lower with the rest in its lowest known form. RPBE's removal energies can be far below the others'. In one test each on Si, TiN and HfO₂, relaxing the slabs in RPBE at its own volume raised them by 1, 5 and 19% (up to 0.65 eV), which closed under a fifth of that difference. A second search, twice as hard and from another seed, ended over 0.05 eV a cell above or below the first in 3 of 78 plain overlayers, and in 33 of 76 rebuilt layers. Those 33 differed by a median 3% of the mean reaction energy (0.04 eV), and four by over 10%. On the same structures and one k-point, VASP differed from our DFT code by a mean 0.7% in both 173 reaction energies (0.01 eV) and 100 removal energies (0.03 eV). Lower structures can still have been missed. A rebuilt layer's shift of levels depends on the structure that its search ended in, which all the methods share. In 76 such layers a second search moved it by a mean 22% (0.24 eV) in r²SCAN+rVV10, and by up to 2 eV, with a change of sign. It moved 78 plain overlayers' shifts by a mean 4%, and seven of those by 0.05 to 0.5 eV.", "lowest_structure_in_r²SCAN+rVV10": "Back bonds broken in the cell: 3 (1 of them to the starting surface's bridging OH, NHₓ or F). Added atoms that lie beneath a neighbour, other than H on N, O or a halogen: 1. Still whole: 0 of the 1 HF. New bonds among the surface's own atoms: 3 La–O. A structure with no broken back bond, and no added atom beneath a neighbour, is within 0.01 eV for each added atom, which is too near to rank.", "reaction_energies_eV (negative is downhill)": [{"reaction": "HF(g) → HF(surface, split or whole)", "mean_from_the_starting_surface": {"r²SCAN+rVV10": -2.1, "RPBE": -1.4, "rev-vdW-DF2": -1.89, "HSE06": -1.85}, "methods_on_its_sign": "they agree"}], "taking_off_an_atom": {"about": "The energy to take one atom of the surface into the gas, alone or with ligands from within 5 Å. PET-MAD-S ranked up to 12 unlike atoms that have enough within that reach, mostly with only their own and the nearest others, and DFT relaxed what the easiest of those left behind. That had no further search, so each value is an upper bound on its reaction's energy in this cell. A lone atom was taken from a modified site. Bonds and moves are net changes, since a like atom can drop into the hole. Only these products were tried.", "from_this_surface": [{"leaves_as": "H₂O(g)", "its_unpaired_electrons_in_r²SCAN+rVV10": 0, "energy_eV": {"r²SCAN+rVV10": 1.49, "RPBE": 0.75, "rev-vdW-DF2": 1.3, "HSE06": 1.23}, "methods_on_the_sign": "they agree", "bonds_cut": {"La–O": 2, "O–H": 1}, "its_ligands": "It had 1 of its 2 ligands, and took 1 from other atoms.", "atoms_tried": 12, "largest_move_of_the_rest_Å": 0.55, "with_the_rest_in_its_lowest_known_form": {"about": "Another calculation reached a lower structure of the remaining atoms, as the surface with OH replaced by F (1 in the cell). Getting there from this one may take several hops, which weren't calculated.", "energy_eV": {"r²SCAN+rVV10": 1.17, "RPBE": 0.42, "rev-vdW-DF2": 1.0, "HSE06": 0.9}}}]}, "the_modified_layer": {"about": "All in r²SCAN+rVV10, as means over each group. For the surface's own atoms, two numbers are the values before and after the modification. Bonds are judged by distance. A back bond joins two of the starting surface's atoms, other than H and terminal groups, and counts as broken once it's 25% longer or another atom has gone into it. ICOHP (more negative for a stronger covalent bond, and not a bond energy) and the bond order ICOBI come from our DFT code's own, still provisional projection, and compare only between bonds of the same elements. Bader's charges are left out where their basins are in doubt. Löwdin's depend on the projection, and show only trends. An H on an anion can lie near enough to La to count as bonded to it, here and in the removals, which is only a contact.", "added_atoms": [{"atoms": "1 F, bonded to 4 La, with at least one of those over 0.6 Å above it", "height_over_those_Å": -0.01, "Bader_charge_e": -0.83, "Löwdin_charge_e": -0.44, "F–La": {"length_Å": 2.57, "range_Å": [2.5, 2.68], "ICOHP_eV": -2.08, "ICOBI": 0.23}}, {"atoms": "1 H, bonded to 1 O", "height_over_those_Å": 0.96, "Bader_charge_e": 0.53, "Löwdin_charge_e": 0.37, "H–O": {"length_Å": 0.962, "ICOHP_eV": -9.4, "ICOBI": 0.84}}], "lowest_and_highest_added_atom_over_the_starting_top_Å": [-3.04, -0.59], "mean_distance_to_the_nearest_like_added_atom_Å": {"H": 11.79, "F": 11.79}, "the_surface's_atoms": [{"atoms": "4 La, bonded to 1 F of the added atoms", "rise_Å": 0.11, "Bader_charge_e": [2.13, 2.17], "change_of_Löwdin_charge_e": 0.05, "back_bonds_an_atom": {"before": 6.2, "kept": 5.8, "broken": 0.5, "new": {"O": 0.5}}, "kept_back_bonds": {"to": "O", "length_Å": [2.479, 2.51], "ICOHP_eV": [-3.38, -3.19], "ICOBI": [0.476, 0.451]}}, {"atoms": "1 O, bonded to 1 H of the added atoms", "rise_Å": 0.23, "Bader_charge_e": [-1.34, -1.29], "change_of_Löwdin_charge_e": -0.06, "back_bonds_an_atom": {"before": 3.0, "kept": 3.0}, "kept_back_bonds": {"to": "La", "length_Å": [2.308, 2.543], "ICOHP_eV": [-4.83, -2.73], "ICOBI": [0.695, 0.353]}}], "broken_back_bonds_in_the_cell": 3}, "levels_eV": {"about": "The edges are the highest filled and lowest empty levels on the mesh, from the vacuum over the top face. The whole slab's are often states of its untreated back, so the upper half's take only levels with a third or more of their weight above about the starting slab's middle, and can jump by 1 eV or more as a level crosses that share. They are a thin slab's, which may be surface states, and aren't the bulk's ionisation energy or electron affinity.", "edges": {"r²SCAN+rVV10": {"before": {"whole_slab": [-4.64, -0.8], "upper_half": [-4.64, -0.8]}, "after": {"whole_slab": [-4.78, -0.89], "upper_half": [-4.78, -0.89]}}, "HSE06": {"before": {"whole_slab": [-5.26, -0.8], "upper_half": [-5.26, -0.8]}, "after": {"whole_slab": [-5.39, -0.88], "upper_half": [-5.39, -0.88]}}}, "rise_of_the_vacuum_level_over_the_held_atoms'_potential": {"r²SCAN+rVV10": 0.09, "RPBE": 0.1, "rev-vdW-DF2": 0.09, "HSE06": 0.08}}, "other_structures": {"others_that_r²SCAN+rVV10_relaxed_to_within_0.01_to_0.2_eV_a_cell": 5, "some_with_other_sites_or_bonds (which needn't be the next lowest)": [{"r²SCAN+rVV10_energy_above_this_one_eV_a_cell": 0.01, "added_atoms": "1 F bonded to 3 La; 1 H bonded to 1 O. Broken bonds of the surface's own: 9. New ones: 8."}, {"r²SCAN+rVV10_energy_above_this_one_eV_a_cell": 0.02, "added_atoms": "1 F bonded to 1 La; 1 H bonded to 1 O. Broken bonds of the surface's own: 0."}]}, "structure": {"about": "Relaxed in r²SCAN+rVV10, in Cartesian Å, and without its 54 deepest atoms.", "cell": [[11.786, 0.0, 0.0], [-5.893, 10.207, 0.0], [0.0, 0.0, 32.0]], "added": ["H 4.17 2.28 13.69", "F -0.10 2.76 11.24"], "others": ["H 9.64 3.55 14.40", "H 2.07 3.45 14.29", "H -1.77 9.91 14.16", "H -3.86 7.03 14.15", "H 1.60 9.83 14.09", "H 3.61 6.73 14.09", "H -0.12 1.75 13.95", "H -0.02 7.86 13.85", "H 7.43 2.21 13.80", "O -1.14 9.57 13.53", "O -1.87 3.56 13.48", "O 0.36 7.05 13.47", "O -0.10 0.97 13.38", "O 1.84 3.62 13.37", "H -4.87 9.75 13.36", "O 7.91 6.54 13.33", "O 1.96 9.96 13.21", "O 3.86 6.67 13.16", "O 7.34 2.45 12.87", "O -4.25 9.27 12.78", "O 4.14 2.26 12.73", "La -0.03 4.95 12.48", "La 9.59 1.28 12.02", "La 8.10 4.59 11.92", "La 5.87 7.56 11.86", "La -2.21 8.09 11.83", "La 1.91 1.39 11.80", "La 3.65 4.58 11.76", "La 5.87 0.74 11.76", "La 2.12 8.01 11.73", "O 4.32 9.28 11.38", "O 5.90 5.15 11.34", "O -1.74 5.84 11.21", "O 1.63 5.77 11.15", "O -0.07 8.59 11.01", "H 5.89 3.63 10.73", "H 5.55 9.99 10.72", "O 9.13 3.05 10.50", "O 3.59 0.13 10.46", "O -4.13 7.27 10.32", "O 2.47 3.15 10.29", "O 7.81 0.22 10.27", "O 5.81 2.78 10.23", "O 0.35 0.21 10.13", "O 4.00 6.79 10.07", "La 3.92 9.06 8.78", "La -2.03 5.65 8.77", "La 2.08 5.61 8.75", "La 5.86 5.77 8.74", "La 7.84 2.19 8.73", "La 0.01 2.28 8.71", "La -3.93 9.11 8.69", "La 0.02 9.10 8.69", "La 3.91 2.20 8.66"]}, "run_times": ["r²SCAN+rVV10 relaxation of the starting surface in our DFT code, with other functionals' single points, 2 runs (108 atoms): 783 to 1,994 s each on 16 vCPUs (AMD EPYC, Intel Xeon).", "r²SCAN+rVV10 relaxations of a gas in our DFT code, with other functionals' single points, 2 runs (2 to 3 atoms): 800 to 1,851 s each on 8 vCPUs (AMD EPYC).", "relaxations with the treatment undone, on the learned potential PET-MAD-S (1.6): 36 s on 16 vCPUs (AMD EPYC 9755).", "HSE06 single points in our DFT code, from r²SCAN+rVV10's states, 2 runs (108 to 110 atoms): 1,208 to 3,399 s each on 32 vCPUs (AMD EPYC 9755, Intel Xeon).", "basin hopping on the learned potentials PET-MAD-XS and PET-MAD-S (1.6), 4 runs (110 atoms): 1,421 to 1,794 s each on 16 vCPUs (AMD EPYC).", "r²SCAN+rVV10 relaxations of a coverage's candidates in our DFT code, with other functionals' single points, 2 runs (110 atoms): 1,402 to 9,816 s each on 16 vCPUs (AMD EPYC 9755).", "relaxations with a learned potential, and not DFT, 2 runs (110 atoms): 2 s each on one shared H100.", "r²SCAN+rVV10 relaxations of the surfaces that products leave behind, in our DFT code, with other functionals' single points (107 atoms): 1,324 s on 16 vCPUs (AMD EPYC)."]}